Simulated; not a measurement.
{"formula": "LuZrF7", "space_group": "P2_1", "property": "Bader charges", "method": {"name": "r²SCAN, with Bader's analysis of the density", "program": "our DFT code", "known_error": "In our tests on over 100 crystals, our DFT code's and VASP's mean charges of an element differed by 0.01 e in the median, and by about 0.3 e at most, in perchlorates, where our DFT code's match a calculation with all the electrons."}, "notes": ["A Bader charge is not an oxidation state: in a salt it's usually smaller, and in an alloy it also counts how the atoms share the space.", "Our own script averages the atoms' charges, and gives any maximum of the density on a bond between two like atoms of a non-metal or metalloid to those atoms.", "The remaining notes are on the crystal's structure and ground state.", "r²SCAN puts Lu's filled 4f levels above fluorine's 2p band, so a fluoride's gap can be too narrow in r²SCAN. In our tests two Lu fluorides' gaps lay 1.2 to 1.3 eV under those with Y in place of Lu, against 0.2 to 0.3 in HSE06.", "The gap of a halide in r²SCAN is typically 25 to 35% too narrow, by our tests."], "structure": {"cell": {"a": 5.961, "b": 5.71, "c": 8.135, "beta": 103.2}, "sites": [["Lu", "2a", 0.1502, 0, 0.1864], ["Zr", "2a", 0.3176, 0.9932, 0.7264], ["F", "2a", 0.0317, 0.2875, 0.0157], ["F", "2a", 0.0668, 0.2343, 0.7085], ["F", "2a", 0.1015, 0.7169, 0.711], ["F", "2a", 0.265, -0.0014, 0.4741], ["F", "2a", 0.3647, -0.006, 0.9786], ["F", "2a", 0.4302, 0.2546, 0.2639], ["F", "2a", 0.4267, 0.7329, 0.254]], "relaxed_in": "r²SCAN", "starting_structure": "a calculated one from the Materials Project"}, "values": {"mean_charges_e": {"Lu": 2.42, "Zr": 2.91, "F": -0.76}, "mean_basin_volumes_Å3": {"Lu": 11.2, "Zr": 9.9, "F": 15.4}}, "ground_state": {"method": "r²SCAN", "program": "our DFT code", "energy_above_hull_meV_per_atom": 18, "magnetic_order": "none"}, "notes_on_the_results": {"notes": ["The basins leave out 5% of the cell, where the density is under 0.001 electrons per bohr³.", "The remaining notes are on the crystal's structure and ground state.", "Another structure of this formula, one built by analogy in space group P2_1/c, lies 5 meV per atom below the crystal."]}, "run_times": {"this_property": ["Our DFT code, r²SCAN single point with Bader charges (18 atoms, 160 k-points): 23 s on 16 vCPUs (Intel Xeon)."]}}